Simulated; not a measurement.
{"formula": "K3Np3HfS8", "space_group": "R-3m", "property": "relaxed structure and formation energy", "method": {"name": "r²SCAN+rVV10", "program": "dft", "known_error": "On compounds of Pa to Cm in our tests, with or without rVV10, it missed over 50 measured formation enthalpies by 0.07 to 0.08 eV per atom and 147 volumes by 2.2% on average."}, "notes": ["A learned potential took the relaxation's first steps, and DFT finished it. No distortion of lower symmetry was looked for, except any that an order of spins or orbitals brings, so the crystal may be unstable against one.", "The values with spin–orbit coupling rest on a further run, with no atom moved and the spins started along c. All the others leave it out. With Pa to Cm we haven't tested the coupling's effect on the formation energy against measurement, and it can differ much between functionals and between programs.", "The hull is built from a list of measured and predicted phases of these elements, in the same method. Most of those were relaxed by a learned potential and then loosely by DFT, which in a few left the potential's cell as it was.", "In our tests the cohesive energies of 22 transition metals missed by 0.4 eV per atom on average, and a compound carries its elements' errors in proportion.", "In our tests the cohesive energies of Th to Cm missed by up to 1 eV per atom.", "A label such as S1 counts that element's sites, in the structure's order.", "The formation energy is relative to bcc K, α-Np, hcp Hf and orthorhombic S₈.", "Our list of phases has no other structure of this formula, so none was compared.", "A partly filled 5f shell has several states in r²SCAN, and a calculation can end in one that is up to 0.1 eV per atom above the lowest, with another gap and another ranking of the magnetic orders.", "The moments on neptunium are the spins alone, without the orbital moment, which opposes the spin and is usually as large or larger. The real moments on neptunium, and their order, may be quite different, or they may vanish.", "Neptunium has no stable isotope, so this crystal is radioactive.", "Its two gaps alone don't show whether spin–orbit coupling has inverted the bands.", "With spin–orbit coupling a gap in r²SCAN+rVV10 is usually too narrow, unless the bands are inverted, so it needn't be nearer the real one than the gap without.", "r²SCAN+rVV10 can choose the wrong magnetic order, or give one to a crystal that really has none."], "caution": "Some of these results are doubtful; see the notes after them.", "structure": {"cell": {"a": 8.072, "c": 22.042}, "sites": [["K", "9d", 0.5, 0, 0.5], ["Np", "9e", 0.5, 0, 0], ["Hf", "3a", 0, 0, 0], ["S", "6c", 0, 0, 0.2641], ["S", "18h", 0.1539, 0.8461, 0.065]], "relaxed_in": "r²SCAN+rVV10", "before_relaxation": {"source": "a calculated one from the Alexandria database", "space_group": "R-3m", "cell": {"a": 7.961, "c": 22.501}, "sites": [["K", "9d", 0.5, 0, 0.5], ["Np", "9e", 0.5, 0, 0], ["Hf", "3a", 0, 0, 0], ["S", "6c", 0, 0, 0.2663], ["S", "18h", 0.1567, 0.8433, 0.0639]]}}, "values": {"formation_energy_eV_per_atom": -1.917, "energy_above_hull_meV_per_atom": 9, "cohesive_energy_eV_per_atom": 5.17, "band_gap_eV": 0.27, "gap_is_direct": true, "least_direct_gap_eV": 0.27, "density_g_per_cm3": 5.06, "volume_Å3_per_atom": 27.64, "magnetic_order": "ferromagnetic", "kind_of_order_is_decided_in_this_method": false, "net_moment_μB_per_formula_unit": 12.0, "formation_energy_with_spin_orbit_eV_per_atom": -1.879, "band_gap_with_spin_orbit_eV": 0.06, "dimensions_of_bonding": 3, "is_polar": false, "nearest_neighbours_Å": {"Hf–S": 2.58, "Np–S": 2.79, "K–S": 3.17}, "neighbours": {"K": "6 S at 3.17 Å [KS₆ octahedron, angles 72 to 108°]", "Np": "6 S (2 at 2.79 and 4 at 2.82 Å) [NpS₆ octahedron, angles 79 to 101°]", "Hf": "6 S at 2.58 Å [HfS₆ octahedron]", "S1": "3 Np at 2.79 Å and 3 K at 3.17 Å", "S2": "1 Hf at 2.58 Å, 2 Np at 2.82 Å and 2 K at 3.17 Å"}, "lowest_mixture_of_other_formulas": [{"formula": "KNpS2", "space_group": "R-3m", "share_of_atoms": 0.622, "formation_energy_eV_per_atom": -1.941, "structure_is_from": "Alexandria"}, {"formula": "K2Hf3S7", "space_group": "P-1", "share_of_atoms": 0.267, "formation_energy_eV_per_atom": -1.803, "structure_is_from": "our own calculations"}, {"formula": "Np2S3", "space_group": "Pnma", "share_of_atoms": 0.111, "formation_energy_eV_per_atom": -2.137, "structure_is_from": "the Materials Project"}], "energy_above_that_mixture_meV_per_atom": 9}, "notes_on_the_results": {"notes": ["Through its 6 S, Np shares edges with 4 Np and 2 Hf. Through its 6 S, Hf shares edges with 6 Np. That count leaves out K.", "The magnetic order is undecided, since the lowest states are too close to rank with confidence.", "The band gap is direct, at Γ. Both edges of the gap belong to the majority spin. r²SCAN puts the filled 5f levels of neptunium too high and the empty ones too low, so the real gap may be much wider than r²SCAN's.", "A run with spin–orbit coupling can settle in several states, so it was started both afresh and from the saved density of a run without the coupling. The start from the density gives the values with the coupling, since it ended 155 meV per Np atom below the fresh start, which had no gap, or one under 0.05 eV. These starts can't rule out a still lower state. Each run that read the density was on the DFT code, and its time includes a repeat of the run that saved it."]}, "run_times": {"relaxation_and_ground_state": ["The learned potential PET-OMat, first guess at the structure, which DFT may not use (15 atoms): 8 s on 4 vCPUs (AMD EPYC).", "r²SCAN+rVV10 single point, 4 runs (15 atoms, spin-polarised): from 2.6 min (25 k-points) to 5.5 min (50 k-points, light settings) on 4 vCPUs (Intel Xeon), summing to 16 min.", "r²SCAN+rVV10 single point, 6 runs (spin-polarised): from 54 s (15 atoms, 4×4×4 k-mesh, light settings) to 30 min (30 atoms, 60 k-points) on 16 vCPUs, summing to 53 min.", "r²SCAN+rVV10 single point (30 atoms, 120 k-points, spin-polarised): 24 min on 32 vCPUs (AMD EPYC).", "r²SCAN+rVV10 relaxation (15 atoms, 100 k-points, spin-polarised, 7 steps): 6.4 min on 16 vCPUs (Intel Xeon).", "r²SCAN+rVV10 relaxation, 4 runs (30 atoms, spin-polarised): from 25 min (24 k-points, 6 steps) to 77 min (64 k-points, 6 steps) on 32 vCPUs (Intel Xeon), summing to 3.0 h.", "r²SCAN+rVV10 relaxation, with its SCF unconverged, 3 runs (30 atoms, spin-polarised): from 7.8 min (24 k-points) to 18 min (64 k-points) on 16 vCPUs (Intel Xeon), summing to 34 min.", "r²SCAN+rVV10 single point with band energies, 3 runs (15 atoms, spin-polarised): from 62 s (3×3×3 k-mesh, bands at 9 k-points) to 5.2 min (128 k-points, bands at 3 k-points) on 16 vCPUs, summing to 8.9 min.", "r²SCAN+rVV10+SOC single point with band energies (15 atoms, 3×3×3 k-mesh, bands at 9 k-points): 6.0 min on 16 vCPUs (Intel Xeon).", "r²SCAN+rVV10+SOC single point with band energies, 2 runs (15 atoms, 3×3×3 k-mesh): 17 min (bands at 9 k-points) and 32 min (with a search for the band edges over many further k-points) on 4 vCPUs (Intel Xeon).", "Together these used 141 vCPU-hours."]}}